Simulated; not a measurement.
{"fragment": "CH2CHCH2", "formula": "C3H5", "face": "CoAl(110)", "about": "Part of a network of reactions for the thermal atomic layer deposition of CoAl on itself. The slab was cut from the crystal at rev-vdW-DF2's lattice (a = 2.839 Å), and is 6.2 Å thick, with its lowest 50% of atoms held and Al and Co outermost. It's the face that NiAl and RhAl have lowest in rev-vdW-DF2, and its surface energy is 5% above that of CoAl's own lowest, (210), at the middle of the film's range of chemical potentials. In rev-vdW-DF2's tests of this slab with Cl, CO and an adatom, a finer k-mesh than the energies' moved an energy of adsorption by up to 0.02 eV (0.8%), a wider cell (where the site was the same) by 0.006 eV (0.3%), and more held layers by 0.04 eV (1.9%), where the percentages are of those energies' mean size. The clean slab has no moment in rev-vdW-DF2, but r²SCAN+rVV10 has a magnetic state that is 41 meV an atom lower, which isn't used.", "method": "Plane-wave PAW DFT. rev-vdW-DF2 made the structures and vibrations, from starts that learned potentials proposed, and r²SCAN+rVV10, optB88-vdW and RPBE are single points on those structures. optB88-vdW is close kin to rev-vdW-DF2, so their agreement shows little, and RPBE has no dispersion, so it binds large fragments too weakly. A star marks what is adsorbed. Each fragment is alone in its cell on a clean face, where a film that grows is crowded and rough. Energies are electronic, with no zero-point energy unless they say so. The slab is Al32Co32, with its lowest 32 atoms held, in a cell of 0.91 nm² by 22.5 Å, with a dipole correction. Its k-mesh is 2×2 shifted for structures and 3×3 shifted for energies, which are extrapolated from a Gaussian smearing of 0.2 eV. Each energy had a search for lower electronic states. rev-vdW-DF2's also tested for a magnet, and the other methods have spin only where it found one. Free molecules and solids were relaxed in rev-vdW-DF2 too, in cells and meshes of their own, and each method has one cutoff for them and the slab. Atoms count as bonded within 1.22 times the sum of their covalent radii plus 0.1 Å, and hollows of different stacking aren't told apart. Wavenumbers are with the slab held still, so by the reduced mass the stretch of a bond to one of its atoms is too low, by up to about half where that atom is much the lighter.", "search": "The learned potential PET-MAD relaxed 48 starts, which were made by docking it at random sites. It then tried 32 changes to the lowest. Another learned potential relaxed 96 more starts. DFT relaxed 5 of the proposed structures.", "known_errors": ["Against 9 binding energies of H, O and small molecules on Ru, Rh and Ir, derived from measurements, the mean absolute error was 0.33 eV (29% of the mean size) in rev-vdW-DF2, 0.49 (43%) in r²SCAN+rVV10, 0.33 (29%) in optB88-vdW and 0.29 (25%) in RPBE. In rev-vdW-DF2, all of them were too strong. RPBE's error is mostly that of NH₃ and two alkanes, which it binds too weakly or not at all. In rev-vdW-DF2, 7 differences between them of over 0.2 eV (0.61 on average) were 25% off, and 100% had the right sign. So rev-vdW-DF2 missed our pass mark (0.2 eV and 25%, with differences under 50% off and 85% right in sign). Trends between faces are barely tested. No measured case had a halogen, a precursor or a large ligand, or was on Mo or a compound.", "A random 75 early fragments were searched again, about three times as hard and from another seed. In rev-vdW-DF2 that found a state over 0.1 eV lower (3% of a mean formation energy) in 6 of them, by at most 0.8 eV. The larger ones among them had had about 50 to 65 starts on PET-MAD, where later ones have 112."], "formation_energy_eV": {"reaction": "3 CH4(g) → CH2CHCH2* + 3.5 H2(g)", "rev-vdW-DF2": 1.96, "r²SCAN+rVV10": 2.15, "optB88-vdW": 2.03, "RPBE": 3.09, "range": "1.13 eV, 49% of their mean size (0.19 eV without RPBE)", "signs": "agree"}, "in_rev-vdW-DF2": {"bonded": "C to 1 Co (×3)", "bonds_to_the_slab_Å": {"C1–Co(s)": [2.03], "C4–Co(s)": [2.21], "C6–Co(s)": [2.04]}, "own_bonds_Å": {"C1–H2": 1.1, "C1–H3": 1.1, "C1–C4": 1.47, "C4–H5": 1.1, "C4–C6": 1.44, "C6–H7": 1.09, "C6–H8": 1.1}, "bader_charge_e": -0.5, "bader_charges_e": {"C1": -0.18, "H2": -0.01, "H3": 0.02, "C4": -0.2, "H5": 0.0, "C6": -0.18, "H7": 0.03, "H8": 0.01}, "work_function_eV": {"clean": 5.0, "with_it": 4.52}, "d_band_centre_of_the_bonded_atoms_when_clean_eV": -0.72, "largest_move_of_a_slab_atom_Å": 0.19, "wavenumbers_cm-1": "69 106 116 282 392 420 495 658 730 896 903 932 964 981 1150 1179 1324 1421 1432 2920 2945 2973 3027 3059", "poses_and_their_eV_above_it_on_the_structures_mesh": [["C to 1 Co (×3)", 0.0], ["C to 1 Al and 1 Co; C to 1 Co; C to 1 Al and 2 Co", 0.11], ["C to 1 Al; C to 1 Al and 1 Co; C to 2 Co; H to 1 Co", 0.43]], "structure_Å": "C1 0.00 0.00 1.93; H2 0.85 -0.58 2.33; H3 -0.92 -0.27 2.45; C4 0.26 1.44 1.86; H5 -0.59 2.08 2.15; C6 1.56 2.04 2.00; H7 1.61 3.04 2.43; H8 2.36 1.38 2.37; Co(s) -0.37 -0.18 -0.06; Co(s) 1.22 2.10 -0.02"}, "run_times": ["a search for a fragment's poses with the learned potential PET-MAD (72 atoms): 118 s on 16 vCPUs (AMD EPYC).", "relaxations with a learned potential, and not DFT (72 atoms): 7 s on one shared H100.", "rev-vdW-DF2 relaxation of a slab, 6 runs (64 to 72 atoms): 17 to 124 s each on 16 vCPUs (AMD EPYC).", "rev-vdW-DF2 single point on a slab, with a search for lower electronic states, 3 runs (64 to 72 atoms): 11 to 374 s each on 16 vCPUs (AMD EPYC).", "r²SCAN+rVV10 single point on a slab, with a search for lower electronic states, 2 runs (64 to 72 atoms): 62 to 113 s each on 16 vCPUs (AMD EPYC).", "optB88-vdW single point on a slab, with a search for lower electronic states, 2 runs (64 to 72 atoms): 23 to 35 s each on 16 vCPUs (AMD EPYC).", "RPBE single point on a slab, with a search for lower electronic states, 2 runs (64 to 72 atoms): 15 to 26 s each on 16 vCPUs (AMD EPYC).", "rev-vdW-DF2 force constants of an adsorbate by finite differences in the DFT code, 2 runs (72 atoms): 273 to 294 s each on 16 vCPUs (AMD EPYC)."]}